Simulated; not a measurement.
{"formula": "Na3Li(SO4)2·6H2O", "space_group": "R3c", "property": "relaxed structure and ground state", "method": {"name": "SCAN", "program": "VASP 6.6.1", "in_general": "The crystal is relaxed with density functional theory in VASP, a plane-wave PAW code, using SCAN, a meta-GGA functional, with spin. DFT starts from a learned potential's guess (PET-MAD or PET-OMat) where that lies near the starting structure, and from the starting structure too where the guess goes far. A few collinear magnetic orders are tried wherever a moment survives, and the relaxation keeps the starting symmetry unless such an order lowers it. All this is at 0 K, for perfectly ordered crystals, without zero-point energy, spin–orbit coupling, a Hubbard U or long-range dispersion forces. VASP gives the energies, forces and stresses, and our own optimiser moves the atoms and the cell, with the stress corrected for the finite cutoff."}, "values": {"volume_Å3_per_atom": 9.32, "density_g_per_cm3": 2.09, "formation_energy_eV_per_atom": -1.487, "band_gap_eV": 5.92, "least_direct_gap_eV": 5.92, "magnetic_order": "none"}, "structure": {"cell": {"a": 8.323, "c": 29.843}, "sites": [["Na", "18b", 0.0303, 0.2625, 0], ["Li", "6a", 0, 0, 0.2611], ["H", "18b", 0.0035, 0.3282, 0.8744], ["H", "18b", 0.0367, 0.4377, 0.4594], ["H", "18b", 0.0992, 0.3394, 0.4248], ["H", "18b", 0.1487, 0.4563, 0.2399], ["S", "6a", 0, 0, 0.1493], ["S", "6a", 0, 0, 0.3983], ["O", "6a", 0, 0, 0.1979], ["O", "6a", 0, 0, 0.4478], ["O", "18b", 0.0611, 0.1898, 0.3813], ["O", "18b", 0.1215, 0.4265, 0.2081], ["O", "18b", 0.1436, 0.4273, 0.45], ["O", "18b", 0.1835, 0.4862, 0.2985]], "relaxed_in": "SCAN", "starting_structure": "a calculated one from the Open Quantum Materials Database", "before_relaxation": {"space_group": "R3c", "cell": {"a": 8.251, "c": 29.656}, "sites": [["Na", "18b", 0.03, 0.2608, 0], ["Li", "6a", 0, 0, 0.2619], ["H", "18b", 0.0055, 0.3261, 0.8746], ["H", "18b", 0.0327, 0.4371, 0.4593], ["H", "18b", 0.0995, 0.3383, 0.4242], ["H", "18b", 0.1503, 0.4543, 0.2407], ["S", "6a", 0, 0, 0.1489], ["S", "6a", 0, 0, 0.3978], ["O", "6a", 0, 0, 0.198], ["O", "6a", 0, 0, 0.4479], ["O", "18b", 0.0655, 0.1936, 0.3806], ["O", "18b", 0.121, 0.4247, 0.2082], ["O", "18b", 0.1422, 0.4257, 0.4503], ["O", "18b", 0.1828, 0.4827, 0.2978]]}}, "notes_on_the_results": {"notes": ["Relaxed Na₃Li(SO₄)₂·6H₂O: space group R3c, 64 atoms in the primitive cell, 9.32 Å³ per atom, 2.09 g/cm³", "Neighbours: Na has 6 O at 2.32 to 2.59 Å [NaO₆ octahedron, uneven bonds, angles 78 to 104°]. Li has 4 O (1 at 1.89 and 3 at 1.94 Å) [LiO₄ tetrahedron]. H1, H2 and H4 have 1 O at 0.97 to 0.98 Å, and face 1 O at 1.77 to 1.91 Å (O–H···O 161 to 174°). H3 has 1 O at 0.98 Å, and faces 1 O at 1.72 Å (O–H···O 170°). S1 and S2 have 4 O at 1.45 to 1.49 Å. O1 has 1 S at 1.45 Å and 1 Li at 1.89 Å. O2 has 1 S at 1.48 Å and 3 Na at 2.59 Å. O3 and O6 have 1 S at 1.49 Å and 1 Na at 2.32 to 2.46 Å. O4 has 2 H at 0.97 and 0.98 Å (104° apart) and 2 Na at 2.34 Å (Na–O–Na 100°). O5 has 2 H at 0.98 Å (105° apart), 1 Li at 1.94 Å and 1 Na at 2.38 Å. The shortest Na–Na distance is 3.59 Å and Na–Li 3.72 Å.", "Formation energy: −1.487 eV per atom, from bcc Na (space group Im-3m), bcc Li (space group Im-3m), H₂ molecules, orthorhombic S₈ (space group Fddd) and O₂ molecules.", "Magnetism: no moments survive from a start with parallel spins.", "Band gap (SCAN): 5.92 eV, direct, at Γ."]}, "run_times": {"this_calculation": ["The learned potential PET-MAD, first guess at the structure, which DFT may not use (64 atoms): 16 s on 4 vCPUs (Intel Xeon).", "VASP, SCAN single point, 2 runs (64 atoms): 6.9 min (36 k-points) and 18 min (16 k-points, spin-polarised, light settings) on 16 vCPUs (Intel Xeon).", "The learned potential PET-OMat, finite-difference Hessian to precondition DFT's relaxation (64 atoms): 19 s on 4 vCPUs (Intel Xeon).", "VASP, SCAN relaxation (64 atoms, 16 k-points, 5 steps): 15 min on 16 vCPUs (Intel Xeon).", "VASP, SCAN single point with band energies, 2 runs (64 atoms, 25 k-points): 18 min (bands at 4 k-points) and 44 min (bands at 30 k-points) on 16 vCPUs (Intel Xeon).", "Together these used 27 vCPU-hours."]}}